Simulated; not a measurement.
{"formula": "MgNi6Zn5", "space_group": "Immm", "property": "plasma frequency and Fermi velocity", "method": {"name": "r²SCAN", "program": "The DFT code and BoltzTraP2 26.3.1", "known_error": "In our tests on 28 metals, its plasma frequencies missed the measured ones by 13% in the median and were mostly too high, most of all in the magnets Fe and FeSn, at 1.7 and 2.6 times the measured."}, "notes": ["BoltzTraP2 interpolated the bands from 598 irreducible k-points. The sums over the Fermi surface are at 300 K, without spin–orbit coupling. The plasma frequency is Drude's, unscreened. All electrons are taken to have one mean free path λ, which isn't calculated. Correlations that make electrons heavier are left out."], "values": {"plasma_frequency_eV": 5.74, "rms_fermi_velocity_1e5_m_per_s": 7.42, "resistivity_times_mean_free_path_1e-16_ohm_m2": 11.5, "lowest_plasma_frequency_eV": 4.8, "highest_plasma_frequency_eV": 7.25, "resistivity_times_mean_free_path_along_best_axis_1e-16_ohm_m2": 7.25, "resistivity_times_mean_free_path_along_worst_axis_1e-16_ohm_m2": 16.6}, "structure": {"cell": {"a": 3.856, "b": 6.372, "c": 11.56}, "sites": [["Mg", "2a", 0, 0, 0], ["Ni", "4h", 0, 0.2378, 0.5], ["Ni", "8l", 0, 0.2561, 0.1694], ["Zn", "2d", 0.5, 0, 0.5], ["Zn", "4i", 0, 0, 0.3305], ["Zn", "4j", 0.5, 0, 0.164]], "relaxed_in": "r²SCAN", "starting_structure": "a calculated one from the Alexandria database"}, "ground_state": {"method": "r²SCAN", "program": "dft", "energy_above_hull_meV_per_atom": 16, "magnetic_order": "none"}, "notes_on_the_results": {"notes": ["The plasma frequency is 7.25 eV along b, 4.83 along a and 4.80 along c, with a root mean square of 5.74. On their own k-mesh, these sums have 0.27 states per eV and atom at the Fermi level.", "The resistivity times λ is 7.25 × 10⁻¹⁶ Ω m² along b, 15.8 along a and 16.6 along c, with a harmonic mean of 11.5."]}, "run_times": {"this_property": ["r²SCAN single point with band energies, 5 runs (12 atoms, 324 k-points): from 11 s (bands at 93 k-points) to 23 s (bands at 320 k-points) on 16 vCPUs (AMD EPYC), summing to 90 s.", "BoltzTraP2, band interpolation and Boltzmann transport, 3 runs (12 atoms): from 9 s (7 bands, 93 irreducible k-points) to 11 s (8 bands, 598 irreducible k-points) on 4 vCPUs (AMD EPYC), summing to 30 s.", "Together these used 26 vCPU-minutes."]}}